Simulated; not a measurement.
{"formula": "ScInO3", "space_group": "R-3", "property": "effective masses", "method": {"name": "r²SCAN without spin–orbit coupling or phonons, as the bare bands' conductivity masses, averaged over each edge's carriers at 300 K", "program": "The DFT code and BoltzTraP2 26.3.1", "known_error": "In our tests against HSE06 with spin–orbit coupling, r²SCAN's mean masses were 8% off for the electrons of 12 semiconductors and 13% off for the holes of nine, which were mostly too light."}, "notes": ["A carrier's mass is the harmonic mean over directions.", "The distance to the next band is the least at one k-point, among the states within 0.1 eV of the edge.", "Coordinates of k are in the reciprocal axes of the conventional cell.", "The remaining notes are on the crystal's structure and ground state.", "The gap in r²SCAN is typically 20 to 30% too narrow, by our tests."], "values": {"electron_mass_mₑ": 0.48, "electron_masses_by_direction_mₑ": {"in the ab plane": 0.52, "along c": 0.41}, "electron_density_of_states_mass_mₑ": 0.47, "effective_density_of_conduction_states_at_300_K_per_cm3": 8e+18, "conduction_bottom_at": "Γ", "distance_to_the_next_conduction_band_eV": 1.7, "hole_mass_mₑ": 2.5, "hole_masses_by_direction_mₑ": {"in the ab plane": 2.5, "along c": 2.6}, "hole_density_of_states_mass_mₑ": 10, "effective_density_of_valence_states_at_300_K_per_cm3": 7.9e+20, "valence_top_at": "near k = (0.51, −0.39, 0.09)", "distance_to_the_next_valence_band_eV": 0.0}, "structure": {"cell": {"a": 5.418, "c": 14.41}, "sites": [["Sc", "6c", 0, 0, 0.1455], ["In", "6c", 0, 0, 0.3579], ["O", "18f", 0.0083, 0.3029, 0.7519]], "relaxed_in": "r²SCAN", "starting_structure": "a calculated one from the Open Quantum Materials Database"}, "ground_state": {"method": "r²SCAN", "program": "dft", "energy_above_hull_meV_per_atom": 37, "magnetic_order": "none"}, "run_times": {"this_property": ["r²SCAN single point with band energies, 2 runs (10 atoms, 98 k-points): 2 s (bands at 1 k-point) and 4 s (bands at 74 k-points) on 4 vCPUs (AMD EPYC).", "r²SCAN single point with band energies, 4 runs (10 atoms, 98 k-points): from 4 s (bands at 266 k-points) to 9 s (bands at 320 k-points) on 16 vCPUs, summing to 27 s.", "BoltzTraP2, band interpolation and Boltzmann transport (10 atoms, 6 bands, 583 irreducible k-points): 12 s on 4 vCPUs (AMD EPYC).", "Together these used 8.4 vCPU-minutes."]}}